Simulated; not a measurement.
{"series": "HCOO* → CO2* + H*, on the clean faces of conductors", "what_changes": "the face", "about": "These values are gathered from the members' own records, and the series may have further members that aren't given here. A pair of members is compared in the methods that have both. The methods disagree on it if two put it in opposite orders, each by more than any stated margin, and it's otherwise too close to tell if one is within that margin. Signs are counted likewise. A percentage is null where the mean size is within the margin. Agreement between methods doesn't show that they're right.", "quantities": [{"quantity": "the reaction's energy, in eV", "methods_and_checks": ["Plane-wave PAW DFT. rev-vdW-DF2 made the structures and vibrations, from starts that learned potentials proposed, and r²SCAN+rVV10, optB88-vdW and RPBE are single points on those structures. optB88-vdW is close kin to rev-vdW-DF2, so their agreement shows little, and RPBE has no dispersion, so it binds large fragments too weakly. A star marks what is adsorbed. Each fragment is alone in its cell on a clean face, where a film that grows is crowded and rough. Energies are electronic, with no zero-point energy unless they say so. Against 9 binding energies of H, O and small molecules on Ru, Rh and Ir, derived from measurements, the mean absolute error was 0.33 eV (29% of the mean size) in rev-vdW-DF2, 0.49 (43%) in r²SCAN+rVV10, 0.33 (29%) in optB88-vdW and 0.29 (25%) in RPBE. In rev-vdW-DF2, all of them were too strong. RPBE's error is mostly that of NH₃ and two alkanes, which it binds too weakly or not at all. In rev-vdW-DF2, 7 differences between them of over 0.2 eV (0.61 on average) were 25% off, and 100% had the right sign. So rev-vdW-DF2 missed our pass mark (0.2 eV and 25%, with differences under 50% off and 85% right in sign). Trends between faces are barely tested. No measured case had a halogen, a precursor or a large ligand, or was on Mo or a compound."], "members": [{"member": "Co(0001)", "rev-vdW-DF2": 0.27, "r²SCAN+rVV10": 0.3, "optB88-vdW": 0.31, "RPBE": -0.19}, {"member": "Cu(111)", "rev-vdW-DF2": 0.26, "r²SCAN+rVV10": 0.37, "optB88-vdW": 0.3, "RPBE": -0.15}, {"member": "Ir(100)", "rev-vdW-DF2": 0.07, "r²SCAN+rVV10": -0.09, "optB88-vdW": 0.2, "RPBE": 0.33}, {"member": "Ir(111)", "rev-vdW-DF2": 0.2, "r²SCAN+rVV10": 0.31, "optB88-vdW": 0.19, "RPBE": -0.28}, {"member": "Ir(211)", "rev-vdW-DF2": 0.17, "r²SCAN+rVV10": 0.15, "optB88-vdW": 0.23, "RPBE": 0.12}, {"member": "Mo(110)", "rev-vdW-DF2": -0.12, "r²SCAN+rVV10": -0.16, "optB88-vdW": -0.09, "RPBE": -0.12}, {"member": "Mo(111)", "rev-vdW-DF2": -0.33, "r²SCAN+rVV10": -0.36, "optB88-vdW": -0.29, "RPBE": -0.36}, {"member": "Mo(321)", "rev-vdW-DF2": -0.43, "r²SCAN+rVV10": -0.53, "optB88-vdW": -0.34, "RPBE": -0.02}, {"member": "Ni(111)", "rev-vdW-DF2": 0.16, "r²SCAN+rVV10": 0.48, "optB88-vdW": 0.22, "RPBE": -0.23}, {"member": "Pt(111)", "rev-vdW-DF2": -0.35, "r²SCAN+rVV10": -0.29, "optB88-vdW": -0.33, "RPBE": -0.78}, {"member": "Rh(100)", "rev-vdW-DF2": 0.01, "r²SCAN+rVV10": -0.16, "optB88-vdW": 0.11, "RPBE": 0.28}, {"member": "Rh(111)", "rev-vdW-DF2": 0.16, "r²SCAN+rVV10": 0.25, "optB88-vdW": 0.2, "RPBE": -0.25}, {"member": "Rh(211)", "rev-vdW-DF2": 0.03, "r²SCAN+rVV10": -0.17, "optB88-vdW": 0.17, "RPBE": 0.53}, {"member": "Ru(0001)", "rev-vdW-DF2": 0.19, "r²SCAN+rVV10": 0.12, "optB88-vdW": 0.33, "RPBE": 0.35}, {"member": "Ru(10-11)", "rev-vdW-DF2": -0.07, "r²SCAN+rVV10": -0.23, "optB88-vdW": 0.1, "RPBE": 0.3}, {"member": "Ru(10-15)", "rev-vdW-DF2": 0.1, "r²SCAN+rVV10": -0.01, "optB88-vdW": 0.21, "RPBE": 0.5}, {"member": "W(110)", "rev-vdW-DF2": -0.17, "r²SCAN+rVV10": -0.25, "optB88-vdW": -0.11, "RPBE": -0.3}], "agreement": {"margin": 0.05, "all methods but RPBE": {"on_each_member's_sign": {"agree": 12, "disagree": 4, "too_close_to_tell": 1}, "on_each_pair's_order": {"agree": 94, "disagree": 6, "too_close_to_tell": 36}}, "all methods": {"on_each_member's_sign": {"agree": 6, "disagree": 9, "too_close_to_tell": 2}, "on_each_pair's_order": {"agree": 53, "disagree": 60, "too_close_to_tell": 23}}, "r²SCAN+rVV10 against rev-vdW-DF2": {"on_each_member's_sign": {"agree": 13, "disagree": 1, "too_close_to_tell": 3}, "on_each_pair's_order": {"agree": 111, "disagree": 2, "too_close_to_tell": 23}, "mean_difference": -0.0247, "mean_absolute_difference_as_percent_of_the_mean_size": 60.2, "mean_absolute_difference_in_changes_between_members_as_percent_of_their_mean_size": 59.9}, "optB88-vdW against rev-vdW-DF2": {"on_each_member's_sign": {"agree": 14, "disagree": 1, "too_close_to_tell": 2}, "on_each_pair's_order": {"agree": 102, "disagree": 0, "too_close_to_tell": 34}, "mean_difference": 0.0741, "mean_absolute_difference_as_percent_of_the_mean_size": 41.4, "mean_absolute_difference_in_changes_between_members_as_percent_of_their_mean_size": 23.1}, "RPBE against rev-vdW-DF2": {"on_each_member's_sign": {"agree": 8, "disagree": 6, "too_close_to_tell": 3}, "on_each_pair's_order": {"agree": 60, "disagree": 49, "too_close_to_tell": 27}, "mean_difference": -0.0247, "mean_absolute_difference_as_percent_of_the_mean_size": 167.0, "mean_absolute_difference_in_changes_between_members_as_percent_of_their_mean_size": 164.7}}}, {"quantity": "the barrier, as the rise from the reactants to the highest of them, the top and the products, in eV", "methods_and_checks": ["Plane-wave PAW DFT. rev-vdW-DF2 made the structures and vibrations, from starts that learned potentials proposed, and r²SCAN+rVV10, optB88-vdW and RPBE are single points on those structures. optB88-vdW is close kin to rev-vdW-DF2, so their agreement shows little, and RPBE has no dispersion, so it binds large fragments too weakly. A star marks what is adsorbed. Each fragment is alone in its cell on a clean face, where a film that grows is crowded and rough. Energies are electronic, with no zero-point energy unless they say so. Against 15 barriers of small molecules on Ru, Rh, Ir and NiAl, derived from measurements (three are those of functionals that match molecular beams, one of them RPBE), the mean absolute error was 0.41 eV (46% of the mean size) in rev-vdW-DF2, 0.50 (55%) in r²SCAN+rVV10, 0.35 (39%) in optB88-vdW and 0.16 (18%) in RPBE. On average rev-vdW-DF2 put the 7 from the gas 0.56 eV (77%) too low, the 5 splittings on the surface 0.29 eV (31%) too low and the 3 recombinations 0.28 eV (22%) too high. In rev-vdW-DF2, 29 differences between them of over 0.2 eV (0.87 on average) were 58% off, and 86% had the right sign. So rev-vdW-DF2 missed our pass mark (0.2 eV and 25%, with differences under 50% off and 85% right in sign). RPBE met it. Trends between faces are barely tested. No measured case had a halogen, a precursor or a large ligand, or was on Mo or a silicide."], "members": [{"member": "Co(0001)", "rev-vdW-DF2": 0.87, "r²SCAN+rVV10": 0.9, "optB88-vdW": 1.0, "RPBE": 1.07}, {"member": "Cu(111)", "rev-vdW-DF2": 1.09, "r²SCAN+rVV10": 1.17, "optB88-vdW": 1.14, "RPBE": 0.97}, {"member": "Ir(100)", "rev-vdW-DF2": 0.82, "r²SCAN+rVV10": 0.73, "optB88-vdW": 0.94, "RPBE": 1.07}, {"member": "Ir(111)", "rev-vdW-DF2": 1.14, "r²SCAN+rVV10": 1.06, "optB88-vdW": 1.25, "RPBE": 1.23}, {"member": "Ir(211)", "rev-vdW-DF2": 1.13, "r²SCAN+rVV10": 1.19, "optB88-vdW": 1.16, "RPBE": 1.01}, {"member": "Mo(110)", "rev-vdW-DF2": 0.64, "r²SCAN+rVV10": 0.66, "optB88-vdW": 0.68, "RPBE": 0.57}, {"member": "Mo(111)", "note": "On the lowest proposed path DFT couldn't converge this step's saddle, so the barrier is only an estimate, which may be too high or too low. ", "rev-vdW-DF2": 0.38, "r²SCAN+rVV10": 0.49, "optB88-vdW": 0.43, "RPBE": 0.42}, {"member": "Mo(321)", "rev-vdW-DF2": 0.77, "r²SCAN+rVV10": 0.75, "optB88-vdW": 0.89, "RPBE": 1.21}, {"member": "Ni(111)", "rev-vdW-DF2": 0.99, "r²SCAN+rVV10": 0.95, "optB88-vdW": 1.11, "RPBE": 1.16}, {"member": "Pt(111)", "rev-vdW-DF2": 1.06, "r²SCAN+rVV10": 1.06, "optB88-vdW": 1.09, "RPBE": 1.09}, {"member": "Rh(100)", "rev-vdW-DF2": 0.59, "r²SCAN+rVV10": 0.46, "optB88-vdW": 0.71, "RPBE": 0.87}, {"member": "Rh(111)", "rev-vdW-DF2": 0.89, "r²SCAN+rVV10": 0.8, "optB88-vdW": 1.0, "RPBE": 1.02}, {"member": "Rh(211)", "rev-vdW-DF2": 1.09, "r²SCAN+rVV10": 1.04, "optB88-vdW": 1.18, "RPBE": 1.46}, {"member": "Ru(0001)", "rev-vdW-DF2": 0.72, "r²SCAN+rVV10": 0.65, "optB88-vdW": 0.85, "RPBE": 0.86}, {"member": "Ru(10-11)", "rev-vdW-DF2": 0.58, "r²SCAN+rVV10": 0.49, "optB88-vdW": 0.72, "RPBE": 0.86}, {"member": "Ru(10-15)", "rev-vdW-DF2": 1.09, "r²SCAN+rVV10": 1.04, "optB88-vdW": 1.22, "RPBE": 1.3}, {"member": "W(110)", "rev-vdW-DF2": 0.64, "r²SCAN+rVV10": 0.68, "optB88-vdW": 0.7, "RPBE": 0.44}], "agreement": {"margin": 0.05, "all methods but RPBE": {"on_each_member's_sign": {"agree": 17, "disagree": 0}, "on_each_pair's_order": {"agree": 102, "disagree": 4, "too_close_to_tell": 30}}, "all methods": {"on_each_member's_sign": {"agree": 17, "disagree": 0}, "on_each_pair's_order": {"agree": 83, "disagree": 25, "too_close_to_tell": 28}}, "r²SCAN+rVV10 against rev-vdW-DF2": {"on_each_member's_sign": {"agree": 17, "disagree": 0}, "on_each_pair's_order": {"agree": 107, "disagree": 0, "too_close_to_tell": 29}, "mean_difference": -0.0218, "mean_absolute_difference_as_percent_of_the_mean_size": 7.2, "mean_absolute_difference_in_changes_between_members_as_percent_of_their_mean_size": 29.7}, "optB88-vdW against rev-vdW-DF2": {"on_each_member's_sign": {"agree": 17, "disagree": 0}, "on_each_pair's_order": {"agree": 110, "disagree": 0, "too_close_to_tell": 26}, "mean_difference": 0.0929, "mean_absolute_difference_as_percent_of_the_mean_size": 10.9, "mean_absolute_difference_in_changes_between_members_as_percent_of_their_mean_size": 16.5}, "RPBE against rev-vdW-DF2": {"on_each_member's_sign": {"agree": 17, "disagree": 0}, "on_each_pair's_order": {"agree": 90, "disagree": 15, "too_close_to_tell": 31}, "mean_difference": 0.125, "mean_absolute_difference_as_percent_of_the_mean_size": 21.7, "mean_absolute_difference_in_changes_between_members_as_percent_of_their_mean_size": 77.5}}}]}